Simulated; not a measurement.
{"formula": "BaNi2P2", "space_group": "I4/mmm", "property": "phonon-limited electrical resistivity", "method": {"name": "Harmonic phonons and their coupling to the electrons by linear response in r²SCAN, without spin–orbit coupling, and then the Boltzmann equation, whose result our own script scales to the converged plasma energy", "program": "dft", "known_error": "In our tests it gave 0.35 to 1.6 times the measured resistivities of 37 compounds, and typically 0.85 times."}, "notes": ["The mesh of phonons stands for a supercell 11 Å wide. The electrons' smearing of 0.4 eV, with which the phonons were calculated, can hide a weak charge-density wave. For the sums over the Fermi surface, the phonons and their coupling were interpolated onto a much denser mesh.", "The resistivity that is given without an axis is the inverse of the conductivity's mean over directions, the mean free path is a mean too, and the plasma energy a root mean square.", "Spin fluctuations are left out, and if they are strong here they would add to the resistivity.", "In our tests on 20 superconductors, λ in r²SCAN was typically 1.5 times the value inferred from experiment."], "caution": "Some of these results are doubtful; see the notes after them.", "structure": {"cell": {"a": 3.906, "c": 12.024}, "sites": [["Ba", "2a", 0, 0, 0], ["Ni", "4d", 0, 0.5, 0.25], ["P", "4e", 0, 0, 0.3398]], "relaxed_in": "r²SCAN", "starting_structure": "a calculated one from the Materials Project"}, "values": {"resistivity_300K_microohm_cm": 33, "resistivity_by_axis_300K_microohm_cm": {"a": 26, "c": 76}, "resistivity_rise_300K_percent_per_K": 0.37, "resistivity_77K_microohm_cm": 5.5, "resistivity_of_8nm_wire_along_best_of_three_axes_300K_microohm_cm": 34, "current_weighted_mean_free_path_300K_nm": 3.5, "drude_lifetime_300K_fs": 5.9, "electronic_thermal_conductivity_by_wiedemann_franz_300K_W_per_m_K": 22, "plasma_energy_eV": 5.0, "plasma_energy_by_axis_eV": {"a": 5.7, "c": 3.1}, "root_mean_square_fermi_speed_1e6_m_per_s": 0.52, "states_of_both_spins_at_fermi_level_per_eV_per_atom": 0.65, "electron_phonon_coupling_lambda": 0.65, "transport_electron_phonon_coupling": 0.74, "phonon_energy_below_which_half_of_the_transport_coupling_lies_meV": 14, "phonon_energy_below_which_half_of_the_resistivity_at_77K_lies_meV": 12}, "ground_state": {"method": "r²SCAN", "program": "dft", "energy_above_hull_meV_per_atom": 0, "magnetic_order": "none"}, "notes_on_the_results": {"notes": ["In μΩ cm, the resistivity is 1207 times the transport coupling, λ_tr, over the square of the plasma energy in eV, times 0.95 for how fully 300 K excites the phonons, and times 0.97 for the rest: the current favours the states that scatter least, and the bands change within kT of the Fermi level. The rise with temperature and the value at 77 K are by Ziman's formula, which at 77 K lay 10 to 80% above the full Boltzmann equation in our tests.", "The wire is a square one along a, the best of three directions at right angles, whose walls scatter every electron diffusely. Wires in other directions may differ: in our two tests on cubic metals, they gave up to 7% more in NiAl, and about twice as much in ReO₃.", "The mean free path isn't scaled to the converged plasma energy, and its convergence with the mesh for the Fermi surface wasn't checked. With an eighth of the points on the mesh for the Fermi surface, the resistivity comes out 1% lower, and the wire's differs by 3%. The full mesh's density of states is within 3% of the converged one. The phonons' own mesh wasn't refined. At q = (0.5, 0, 0.5) in the reciprocal axes of the cell that is given, where a distortion would double the primitive cell, the phonons are merely interpolated, so an instability there could be missed."]}, "run_times": {"this_property": ["r²SCAN single point, 2 runs (5 atoms): 6 s (100 k-points) and 9 s (972 k-points) on 4 vCPUs (AMD EPYC).", "r²SCAN relaxation (5 atoms, 400 k-points, 5 steps): 11 s on 4 vCPUs (AMD EPYC).", "r²SCAN DFPT electron–phonon coupling with its ground state, Boltzmann resistivity and Eliashberg equations (5 atoms, 432 k-points, 16-point q-mesh, 8,192-point fine k- and q-mesh): 43 min on 16 vCPUs (AMD EPYC).", "Together these used 11 vCPU-hours."]}}